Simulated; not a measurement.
{"formula": "Rb2TeBr6", "space_group": "Fm-3m", "property": "the gap and the moments in a hybrid functional", "method": {"name": "a hybrid functional, starting from the crystal as relaxed in r²SCAN+rVV10", "program": "dft", "settings": {"hybrid": "B3LYP"}, "run_in": "B3LYP", "as_run": ["The DFT code calculated the crystal as relaxed in r²SCAN+rVV10, with no atom moved, in B3LYP, which has 20% exact exchange at every range, with parameters fitted to molecules."], "in_general": "Bands and any moments are made self-consistent in the hybrid from the ground state's magnetic order, with atoms held and without spin–orbit coupling. The less a crystal screens, the more exact exchange it needs. In our tests against 125 nonmagnetic solids' measured gaps, HSE06 was mostly nearer where PBE0 gave under 5 eV, which averaged 0.5 too wide. PBE0 was nearer above. Beyond 6.5 eV both fell short. The DFT code gives the levels and the moments, and our own scripts find the band edges among them."}, "notes": ["The DFT code calculated the crystal as relaxed in r²SCAN+rVV10, with no atom moved, in B3LYP, which has 20% exact exchange at every range, with parameters fitted to molecules."], "values": {"band_gap_by_B3LYP_in_eV": 2.82}, "structure": {"cell": {"a": 10.701}, "sites": [["Rb", "8c", 0.25, 0.25, 0.25], ["Te", "4a", 0, 0, 0], ["Br", "24e", 0.2528, 0, 0]], "relaxed_in": "r²SCAN+rVV10", "starting_structure": "a calculated one from the Materials Project"}, "notes_on_the_results": {"notes": ["Band gap (B3LYP): 2.82 eV, indirect, from X to L. The least direct gap is 3.15 eV, at L. r²SCAN+rVV10's own gap is 2.01 eV, from W to L, and its least direct gap is 2.33 eV."]}, "run_times": {"this_calculation": ["B3LYP single point with band energies (9 atoms, 3×3×3 k-mesh, bands at 3 k-points): 13 s on 16 vCPUs (AMD EPYC)."]}}